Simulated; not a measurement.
{"formula": "Cs2(NO2)(NO3)", "space_group": "Ima2", "property": "electric field gradients and quadrupole couplings", "method": {"name": "r²SCAN", "program": "dft", "known_error": "In our tests on 74 crystals, 83 quadrupole couplings of various elements lay typically 10% from the measured ones, and within 25% four times in five, though small ones can be far off."}, "notes": ["The gradients are for atoms at rest. Vzz is the tensor's principal value of largest size. A coupling is the size of eQVzz/h, for the isotope's tabulated quadrupole moment Q (Stone, IAEA, INDC(NDS)-0833, 2021). A site's number counts its element's sites in the structure's order.", "The remaining notes are on the crystal's structure and ground state.", "The gap in r²SCAN is typically 20 to 30% too narrow, by our tests."], "caution": "Some of these results are doubtful; see the notes after them.", "structure": {"cell": {"a": 17.398, "b": 6.63, "c": 5.996}, "sites": [["Cs", "8c", 0.1149, 0.006, 0], ["N", "4a", 0, 0, 0.4942], ["N", "4b", 0.25, 0.024, 0.4532], ["O", "4b", 0.25, 0.1737, 0.324], ["O", "8c", -0.0011, 0.1593, 0.6081], ["O", "8c", 0.1874, 0.5505, 0.0157]], "relaxed_in": "r²SCAN", "starting_structure": "a calculated one from the Alexandria database"}, "values": {"sites": {"Cs": {"Vzz_1e21_V_per_m2": -1.97, "asymmetry": 0.09, "isotope": "133Cs", "quadrupole_coupling_size_MHz": 0.163, "highest_NQR_line_MHz": 0.035}, "N1": {"Vzz_1e21_V_per_m2": -12.0, "asymmetry": 0.35, "Vzz_axis": "along c", "isotope": "14N", "quadrupole_coupling_size_MHz": 5.92, "highest_NQR_line_MHz": 4.96}, "N2": {"Vzz_1e21_V_per_m2": -0.091, "asymmetry": 0.41, "Vzz_axis": "at 85° to its shortest bond (to O)", "isotope": "14N", "quadrupole_coupling_size_MHz": 0.045, "highest_NQR_line_MHz": 0.038}, "O1": {"Vzz_1e21_V_per_m2": 21.8, "asymmetry": 0.86, "isotope": "17O", "quadrupole_coupling_size_MHz": 13.5, "highest_NQR_line_MHz": 3.65}, "O2": {"Vzz_1e21_V_per_m2": -20.2, "asymmetry": 0.49, "isotope": "17O", "quadrupole_coupling_size_MHz": 12.5, "highest_NQR_line_MHz": 3.6}, "O3": {"Vzz_1e21_V_per_m2": 21.6, "asymmetry": 0.89, "isotope": "17O", "quadrupole_coupling_size_MHz": 13.4, "highest_NQR_line_MHz": 3.6}}}, "ground_state": {"method": "r²SCAN", "program": "dft", "energy_above_hull_meV_per_atom": 10, "magnetic_order": "none"}, "notes_on_the_results": {"notes": ["By Löwdin's projections, N1's p orbital along the axis of Vzz holds 1.38 electrons, and the two across it 0.92 each on average; N2's p orbital along the axis of Vzz holds 1.15 electrons, and the two across it 0.99 each on average. These counts move charge from anions to cations, so they compare only between sites with like neighbours, and to about 0.03 electron. In our tests such counts followed large changes of a gradient, but not always those of about 10%.", "Where the asymmetry is near 1, Vzz's sign and axis say little."]}, "run_times": {"this_property": ["r²SCAN single point with electric field gradients (18 atoms, 144 k-points): 48 s on 4 vCPUs (Intel Xeon).", "r²SCAN single point (18 atoms, 144 k-points): 40 s on 4 vCPUs (Intel Xeon).", "Together these used 5.9 vCPU-minutes."]}}